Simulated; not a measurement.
{"formula": "Zn3GaAlSe6", "space_group": "R3", "property": "spin–orbit splittings at the band edges", "method": {"name": "r²SCAN with spin–orbit coupling", "program": "dft", "known_error": "In our tests on 11 semiconductors with no atom heavier than tellurium, r²SCAN's split-off energies were typically 5% under the measured ones (in Carrier and Wei, arXiv:cond-mat/0403409), while its gaps are usually too narrow, and its spin splittings have had only one test against measurement (Sakano et al., arXiv:1205.3005)."}, "notes": ["The bands, and so the gap, were made self-consistent with spin–orbit coupling, with no atom moved.", "Coordinates of k are in the reciprocal axes of the conventional cell.", "The remaining notes are on the crystal's structure and ground state.", "The gap in r²SCAN is typically 20 to 30% too narrow, by our tests."], "values": {"r²SCAN_gap_without_the_coupling_eV": 2.1, "r²SCAN_gap_with_the_coupling_eV": 2.03, "valence_top_at": "near k = (0.06, −0.03, 0.02)", "conduction_bottom_at": "Γ", "valence_spin_splitting_meV": 16, "valence_spin_splitting_coefficient_α_eV_Å": 0.28, "conduction_spin_splitting_meV": 0, "conduction_spin_splitting_coefficient_α_eV_Å": "under 0.05"}, "structure": {"cell": {"a": 6.867, "c": 19.354}, "sites": [["Zn", "9b", 0.0057, 0.3154, 0], ["Ga", "3a", 0, 0, 0.1647], ["Al", "3a", 0, 0, 0.5006], ["Se", "3a", 0, 0, 0.2907], ["Se", "3a", 0, 0, 0.6261], ["Se", "3a", 0, 0, 0.9478], ["Se", "9b", 0.0005, 0.3363, 0.127]], "relaxed_in": "r²SCAN", "starting_structure": "a calculated one, made by putting other elements into a structure from the Materials Project or the Crystallography Open Database and relaxing it with the learned potential PET-OMat"}, "ground_state": {"method": "r²SCAN", "program": "dft", "energy_above_hull_meV_per_atom": 22, "magnetic_order": "none"}, "notes_on_the_results": {"notes": ["Without the coupling, neither edge is a threefold level that lies clear of the other bands, so no split-off energy is given.", "Spins at the valence edge: the band's two branches lie 16 meV apart. The edge lies 0.051 Å⁻¹ from Γ, where time reversal makes them meet, and 6.8 meV higher than the band there. Near Γ they part by 2αk, with a linear coefficient α of 0.28 eV Å across [0 0 1] and next to nothing along it. The spins circle round the point at right angles to k, in Rashba's pattern. Their component along any one axis makes up at most 50% of their squared length, with each direction of k weighted by its splitting squared. Rashba's pattern makes up 94% of the spins' squared length, with the same weights.", "Spins at the conduction edge: the band's two branches lie within 1 meV of each other. Near Γ they have no splitting that is linear in k, or one with a coefficient under 0.05 eV Å. The fit gives about 0.015, which is too small to be resolved here."]}, "run_times": {"this_property": ["r²SCAN+SOC single point with band energies (11 atoms, 50 k-points, with a search for the band edges over many further k-points): 40 s on 16 vCPUs (AMD EPYC)."]}}